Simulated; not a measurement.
{"formula": "C16H14Cl2Cu2N2O2", "space_group": "P2_1/c", "property": "Bader charges", "method": {"name": "r²SCAN+rVV10, with Bader's analysis of the density", "program": "our DFT code", "known_error": "In our tests on over 100 crystals, our DFT code's and VASP's mean charges of an element differed by 0.01 e in the median, and by about 0.3 e at most, in perchlorates, where our DFT code's match a calculation with all the electrons."}, "notes": ["Sites are numbered by element in the order of the structure's list, and are given only where an element's atoms differ by 0.05 e or more.", "A Bader charge is not an oxidation state: in a salt it's usually smaller, and in an alloy it also counts how the atoms share the space.", "Our own script averages the atoms' charges, and gives any maximum of the density on a bond between two like atoms of a non-metal or metalloid to those atoms.", "The remaining notes are on the crystal's structure and ground state.", "r²SCAN binds monovalent Cu in halides too weakly against divalent Cu and the metal, by 0.3 to 0.5 eV for each Cu atom in our tests against measurement. So it makes the real CuCl, CuBr and CuI unstable, and halides with less Cu too stable.", "r²SCAN+rVV10 puts Cu's and Ag's filled d levels too high, so such a compound's gap is typically 0.6 to 1.1 eV too narrow, and can close."], "structure": {"cell": {"a": 10.234, "b": 6.032, "c": 13.545, "beta": 109.15}, "sites": [["N", "4e", 0.232, 0.052, 0.2221], ["H", "4e", 0.0046, 0.09, 0.5679], ["H", "4e", 0.057, 0.2582, 0.8481], ["H", "4e", 0.1529, 0.5897, 0.446], ["H", "4e", 0.1938, 0.7664, 0.7601], ["H", "4e", 0.2534, 0.128, 0.6754], ["H", "4e", 0.3652, 0.1611, 0.92], ["H", "4e", 0.389, 0.6975, 0.5723], ["Cu", "4e", 0.4274, 0.048, 0.3101], ["C", "4e", 0.0079, 0.6141, 0.6567], ["C", "4e", 0.0427, 0.2426, 0.6089], ["C", "4e", 0.045, 0.5785, 0.3979], ["C", "4e", 0.1468, 0.6203, 0.7162], ["C", "4e", 0.1806, 0.2379, 0.169], ["C", "4e", 0.3545, 0.0182, 0.4925], ["C", "4e", 0.4206, 0.1841, 0.4444], ["C", "4e", 0.4419, 0.6639, 0.0508], ["O", "4e", 0.2308, 0.0296, 0.4829], ["Cl", "4e", 0.4665, 0.6514, 0.3089]], "relaxed_in": "r²SCAN+rVV10", "starting_structure": "a measured one from the Crystallography Open Database"}, "values": {"mean_charges_e": {"N": -1.33, "H": 0.1, "Cu": 0.8, "C": 0.21, "O": -1.18, "Cl": -0.67}, "charges_of_unlike_sites_e": {"C1": -0.02, "C2": 0.0, "C3": -0.03, "C4": 0.51, "C5": 0.51, "C6": 1.01, "C7": -0.14, "C8": -0.14}, "mean_basin_volumes_Å3": {"N": 13.3, "H": 6.4, "Cu": 11.8, "C": 10.0, "O": 18.4, "Cl": 28.4}}, "ground_state": {"method": "r²SCAN+rVV10", "program": "our DFT code", "energy_above_hull_meV_per_atom": 248, "magnetic_order": "none"}, "notes_on_the_results": {"notes": ["The remaining notes are on the crystal's structure and ground state.", "Its volume ends 5% smaller than in the measured structure from which it began. The calculation leaves out thermal and zero-point expansion."]}, "run_times": {"this_property": ["Our DFT code, r²SCAN+rVV10 single point with Bader charges (76 atoms, 48 k-points): 41 s on 16 vCPUs (AMD EPYC)."]}}